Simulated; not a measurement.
{"material": "Al₀.₇₅Ga₀.₂₅N/GaN on AlN(0001)", "family": "junctions of wurtzite nitrides and oxides", "design": {"substrate": "AlN", "face": "0001", "first": "Al0.75Ga0.25N", "second": "GaN"}, "junction": "Al₀.₇₅Ga₀.₂₅N/GaN on AlN(0001)", "substrate": "AlN", "face": "0001", "method": "VASP. Each layer is strained to the substrate's lattice and relaxed in r²SCAN+rVV10. Its band edges are HSE06's, plus the shift that spin–orbit coupling gives the valence edge in r²SCAN. A superlattice of the two, relaxed in r²SCAN, lines them up. An alloy's conduction edge is the centre of its lowest unfolded valley.", "check_against_measurements": {"summary": "Against ten measured wurtzite junctions, all with GaN or ZnO as one side, changes in the barrier for holes were worse than predicting none. That comes from ScAlN on GaN, which missed a second-hand value (Jin et al., 2020, as quoted by Lonergan et al., 2026) by 0.79 eV. Our DFT code gives the same barrier within 0.01, and the cause is unchecked. Scandium was left out of these rules after that was seen. The other nine missed by 0.07 on average, where their measured barriers average only 0.11 and none is over 0.25, so they miss the bar too. Of four barriers for electrons, two came out at about half the measured value, and one at over twice it. Larger barriers are unchecked, and the gaps weren't scored.", "properties": {"barrier for electrons": {"bar": "missed, with only four measured junctions against the six needed, which were 0.18 eV off on barriers that average 0.33", "least_change_taken_as_resolved": "0.35 eV"}, "barrier for holes": {"bar": "missed, with an error in a change of 0.25 eV, or 0.09 without one junction with scandium, where predicting no change has 0.17 and the bar is half of that", "least_change_taken_as_resolved": "0.35 eV"}}, "failed": {"barrier for holes, counting one junction with scandium, which was then left out of the family": "an error in a change of 0.25 eV, against a bar of 0.09 and 0.17 for predicting no change"}}, "limits": "The atoms are at rest and the interfaces abrupt. Each layer is taken as coherent and uniform, whether or not it could be grown so. This method's gaps are mostly too small, by up to about 0.3 eV in cubic III–V compounds, 0.5 in cubic II–VI ones and 0.9 in ZnO, so it can close a narrow gap that is really open. On this polar face the layers' polarisation gives them fields. The barriers are the steps at the interfaces, without those. An alloy's small cell can split its top valence bands without any strain, which lifts its valence edge. The small cell also mixes the valleys, so the conduction edge can lie 0.3 eV above the cell's lowest level, and is then uncertain by about 0.1. The line-up is the mean over two cuts of the alloy's cell, of which the first is shown.", "definition": "A barrier is the step in energy that a carrier meets in passing from the first layer into the second, as the mean of the superlattice's two interfaces. For electrons it is the second layer's conduction edge less the first's, and for holes the first layer's valence edge less the second's.", "barriers_eV": {"HSE06": {"electrons": -0.947, "holes": -0.773}, "HSE06 with spin–orbit coupling": {"electrons": -0.947, "holes": -0.771}}, "alignment_as_calculated": "of type I, with both carriers in the second layer", "fields_along_0001_in_the_superlattices_layers_MV_per_cm": [3.8, -3.6], "first_layer": {"material": "Al0.75Ga0.25N", "cell": "one special quasirandom structure of 32 atoms", "unstrained_a_by_Vegards_law_A": 3.122, "mean_strain_in_plane_percent": -0.64, "strain_along_growth_axis_percent": 0.47, "mean_tensile_stress_in_plane_GPa": -2.9, "mean_bond_lengths_A": {"Al–N": 1.885, "Ga–N": 1.936}, "band_gap_eV": {"HSE06": 5.045, "HSE06 with spin–orbit coupling": 5.042}, "HSE06_valleys_above_conduction_edge_eV": {"Γ": [0.0], "U": [1.04, 1.05, 1.03], "K": [1.27], "M": [1.9, 1.92, 1.9]}, "r2SCAN_splitting_of_top_two_valence_bands_by_strain_and_the_cells_low_symmetry_eV": 0.013, "structure_before_relaxing": {"cell_A": [[6.204, 0.0, 0.0], [-3.102, 5.373, 0.0], [0.0, 0.0, 10.085]], "symbols": ["Al", "N", "Al", "N", "Al", "N", "Ga", "N", "Al", "N", "Ga", "N", "Al", "N", "Al", "N", "Al", "N", "Al", "N", "Al", "N", "Ga", "N", "Al", "N", "Al", "N", "Ga", "N", "Al", "N"], "positions_A": [[-0.0, 1.791, 1.261], [-0.0, 1.791, 3.152], [1.551, 0.895, 3.782], [1.551, 0.895, 0.63], [-0.0, 1.791, 6.303], [-0.0, 1.791, 8.194], [1.551, 0.895, 8.824], [1.551, 0.895, 5.673], [-1.551, 4.477, 1.261], [-1.551, 4.477, 3.152], [-0.0, 3.582, 3.782], [-0.0, 3.582, 0.63], [-1.551, 4.477, 6.303], [-1.551, 4.477, 8.194], [-0.0, 3.582, 8.824], [-0.0, 3.582, 5.673], [3.102, 1.791, 1.261], [3.102, 1.791, 3.152], [4.653, 0.895, 3.782], [4.653, 0.895, 0.63], [3.102, 1.791, 6.303], [3.102, 1.791, 8.194], [4.653, 0.895, 8.824], [4.653, 0.895, 5.673], [1.551, 4.477, 1.261], [1.551, 4.477, 3.152], [3.102, 3.582, 3.782], [3.102, 3.582, 0.63], [1.551, 4.477, 6.303], [1.551, 4.477, 8.194], [3.102, 3.582, 8.824], [3.102, 3.582, 5.673]]}, "structure_after_relaxing": {"cell_A": [[6.204, 0.0, 0.0], [-3.102, 5.373, 0.0], [0.0, 0.0, 10.094]], "symbols": ["Al", "N", "Al", "N", "Al", "N", "Ga", "N", "Al", "N", "Ga", "N", "Al", "N", "Al", "N", "Al", "N", "Al", "N", "Al", "N", "Ga", "N", "Al", "N", "Al", "N", "Ga", "N", "Al", "N"], "positions_A": [[0.001, 1.794, 1.264], [0.003, 1.752, 3.15], [1.551, 0.893, 3.774], [1.554, 0.898, 0.689], [0.001, 1.785, 6.287], [-0.001, 1.828, 8.176], [1.553, 0.898, 8.829], [1.551, 0.891, 5.681], [-1.554, 4.474, 1.252], [-1.586, 4.497, 3.14], [-0.002, 3.583, 3.773], [-0.003, 3.579, 0.644], [-1.557, 4.478, 6.299], [-1.554, 4.439, 8.198], [-0.007, 3.58, 8.833], [-0.033, 3.565, 5.714], [3.1, 1.797, 1.276], [3.099, 1.792, 3.172], [4.653, 0.896, 3.762], [4.65, 0.9, 0.701], [3.102, 1.793, 6.272], [3.102, 1.832, 8.163], [4.65, 0.906, 8.843], [4.654, 0.93, 5.659], [1.553, 4.471, 1.249], [1.585, 4.493, 3.144], [3.104, 3.582, 3.765], [3.105, 3.576, 0.64], [1.559, 4.478, 6.307], [1.553, 4.441, 8.259], [3.108, 3.578, 8.835], [3.137, 3.566, 5.654]]}}, "second_layer": {"material": "GaN", "cell": "four atoms", "unstrained_a_by_Vegards_law_A": 3.182, "mean_strain_in_plane_percent": -2.51, "strain_along_growth_axis_percent": 1.23, "mean_tensile_stress_in_plane_GPa": -12.4, "mean_bond_lengths_A": {"Ga–N": 1.922}, "band_gap_eV": {"HSE06": 3.326, "HSE06 with spin–orbit coupling": 3.325}, "HSE06_valleys_above_conduction_edge_eV": {"Γ": [0.0], "U": [1.97, 1.97, 1.97], "K": [2.61], "M": [3.36, 3.36, 3.36]}, "r2SCAN_splitting_of_top_two_valence_bands_eV": 0.005, "structure_before_relaxing": {"cell_A": [[3.102, 0.0, 0.0], [-1.551, 2.686, 0.0], [0.0, 0.0, 5.261]], "symbols": ["Ga", "N", "Ga", "N"], "positions_A": [[-0.0, 1.791, 1.315], [-0.0, 1.791, 3.288], [1.551, 0.895, 3.946], [1.551, 0.895, 0.658]]}, "structure_after_relaxing": {"cell_A": [[3.102, 0.0, 0.0], [-1.551, 2.686, 0.0], [0.0, 0.0, 5.245]], "symbols": ["Ga", "N", "Ga", "N"], "positions_A": [[0.0, 1.791, 1.324], [-0.0, 1.791, 3.265], [1.551, 0.895, 3.947], [1.551, 0.895, 0.643]]}}, "superlattice_before_relaxing": {"cell_A": [[6.204, 0.0, 0.0], [-3.102, 5.373, 0.0], [0.0, 0.0, 30.875]], "symbols": ["Al", "N", "Al", "N", "Al", "N", "Ga", "N", "Al", "N", "Ga", "N", "Al", "N", "Al", "N", "Al", "N", "Al", "N", "Al", "N", "Ga", "N", "Al", "N", "Al", "N", "Ga", "N", "Al", "N", "Al", "N", "Al", "N", "Al", "N", "Ga", "N", "Al", "N", "Al", "N", "Al", "N", "Al", "N", "Ga", "N", "Ga", "N", "Ga", "N", "Ga", "N", "Ga", "N", "Ga", "N", "Ga", "N", "Ga", "N", "Ga", "N", "Ga", "N", "Ga", "N", "Ga", "N", "Ga", "N", "Ga", "N", "Ga", "N", "Ga", "N", "Ga", "N", "Ga", "N", "Ga", "N", "Ga", "N", "Ga", "N", "Ga", "N", "Ga", "N", "Ga", "N"], "positions_A": [[0.001, 1.794, 1.264], [0.003, 1.752, 3.15], [1.551, 0.893, 3.774], [1.554, 0.898, 0.689], [0.001, 1.785, 6.287], [-0.001, 1.828, 8.176], [1.553, 0.898, 8.829], [1.551, 0.891, 5.681], [-1.554, 4.474, 1.252], [-1.586, 4.497, 3.14], [-0.002, 3.583, 3.773], [-0.003, 3.579, 0.644], [-1.557, 4.478, 6.299], [-1.554, 4.439, 8.198], [-0.007, 3.58, 8.833], [-0.033, 3.565, 5.714], [3.1, 1.797, 1.276], [3.099, 1.792, 3.172], [4.653, 0.896, 3.762], [4.65, 0.9, 0.701], [3.102, 1.793, 6.272], [3.102, 1.832, 8.163], [4.65, 0.906, 8.843], [4.654, 0.93, 5.659], [1.553, 4.471, 1.249], [1.585, 4.493, 3.144], [3.104, 3.582, 3.765], [3.105, 3.576, 0.64], [1.559, 4.478, 6.307], [1.553, 4.441, 8.259], [3.108, 3.578, 8.835], [3.137, 3.566, 5.654], [0.001, 1.794, 11.358], [0.003, 1.752, 13.244], [1.551, 0.893, 13.867], [1.554, 0.898, 10.783], [-1.554, 4.474, 11.345], [-1.586, 4.497, 13.233], [-0.002, 3.583, 13.866], [-0.003, 3.579, 10.738], [3.1, 1.797, 11.369], [3.099, 1.792, 13.266], [4.653, 0.896, 13.856], [4.65, 0.9, 10.794], [1.553, 4.471, 11.342], [1.585, 4.493, 13.237], [3.104, 3.582, 13.859], [3.105, 3.576, 10.734], [0.0, 1.791, 16.465], [-0.0, 1.791, 18.405], [1.551, 0.895, 19.087], [1.551, 0.895, 15.783], [0.0, 1.791, 21.709], [-0.0, 1.791, 23.65], [1.551, 0.895, 24.332], [1.551, 0.895, 21.028], [0.0, 1.791, 26.954], [-0.0, 1.791, 28.895], [1.551, 0.895, 29.577], [1.551, 0.895, 26.272], [-1.551, 4.477, 16.465], [-1.551, 4.477, 18.405], [-0.0, 3.582, 19.087], [-0.0, 3.582, 15.783], [-1.551, 4.477, 21.709], [-1.551, 4.477, 23.65], [-0.0, 3.582, 24.332], [-0.0, 3.582, 21.028], [-1.551, 4.477, 26.954], [-1.551, 4.477, 28.895], [-0.0, 3.582, 29.577], [-0.0, 3.582, 26.272], [3.102, 1.791, 16.465], [3.102, 1.791, 18.405], [4.653, 0.895, 19.087], [4.653, 0.895, 15.783], [3.102, 1.791, 21.709], [3.102, 1.791, 23.65], [4.653, 0.895, 24.332], [4.653, 0.895, 21.028], [3.102, 1.791, 26.954], [3.102, 1.791, 28.895], [4.653, 0.895, 29.577], [4.653, 0.895, 26.272], [1.551, 4.477, 16.465], [1.551, 4.477, 18.405], [3.102, 3.582, 19.087], [3.102, 3.582, 15.783], [1.551, 4.477, 21.709], [1.551, 4.477, 23.65], [3.102, 3.582, 24.332], [3.102, 3.582, 21.028], [1.551, 4.477, 26.954], [1.551, 4.477, 28.895], [3.102, 3.582, 29.577], [3.102, 3.582, 26.272]]}, "superlattice_after_relaxing": {"cell_A": [[6.204, 0.0, 0.0], [-3.102, 5.373, 0.0], [0.0, 0.0, 30.875]], "symbols": ["Al", "N", "Al", "N", "Al", "N", "Ga", "N", "Al", "N", "Ga", "N", "Al", "N", "Al", "N", "Al", "N", "Al", "N", "Al", "N", "Ga", "N", "Al", "N", "Al", "N", "Ga", "N", "Al", "N", "Al", "N", "Al", "N", "Al", "N", "Ga", "N", "Al", "N", "Al", "N", "Al", "N", "Al", "N", "Ga", "N", "Ga", "N", "Ga", "N", "Ga", "N", "Ga", "N", "Ga", "N", "Ga", "N", "Ga", "N", "Ga", "N", "Ga", "N", "Ga", "N", "Ga", "N", "Ga", "N", "Ga", "N", "Ga", "N", "Ga", "N", "Ga", "N", "Ga", "N", "Ga", "N", "Ga", "N", "Ga", "N", "Ga", "N", "Ga", "N", "Ga", "N"], "positions_A": [[0.001, 1.786, 1.258], [0.002, 1.749, 3.142], [1.551, 0.894, 3.779], [1.553, 0.897, 0.661], [0.001, 1.786, 6.294], [-0.0, 1.83, 8.177], [1.553, 0.899, 8.838], [1.551, 0.893, 5.68], [-1.554, 4.48, 1.257], [-1.586, 4.5, 3.138], [-0.003, 3.582, 3.777], [0.0, 3.582, 0.672], [-1.558, 4.479, 6.305], [-1.554, 4.44, 8.199], [-0.007, 3.58, 8.841], [-0.034, 3.565, 5.713], [3.101, 1.79, 1.267], [3.1, 1.789, 3.163], [4.653, 0.898, 3.77], [4.651, 0.896, 0.665], [3.102, 1.794, 6.279], [3.102, 1.834, 8.165], [4.65, 0.907, 8.85], [4.654, 0.932, 5.659], [1.554, 4.479, 1.261], [1.585, 4.497, 3.146], [3.105, 3.581, 3.766], [3.102, 3.579, 0.664], [1.559, 4.478, 6.314], [1.553, 4.441, 8.26], [3.108, 3.579, 8.843], [3.138, 3.566, 5.651], [0.0, 1.796, 11.368], [0.001, 1.755, 13.248], [1.551, 0.895, 13.868], [1.553, 0.898, 10.788], [-1.554, 4.473, 11.358], [-1.585, 4.495, 13.241], [0.0, 3.583, 13.884], [-0.003, 3.58, 10.74], [3.101, 1.798, 11.378], [3.101, 1.794, 13.268], [4.653, 0.894, 13.865], [4.65, 0.901, 10.795], [1.553, 4.472, 11.352], [1.585, 4.494, 13.238], [3.101, 3.582, 13.871], [3.105, 3.577, 10.735], [-0.0, 1.781, 16.455], [-0.0, 1.787, 18.403], [1.552, 0.896, 19.077], [1.551, 0.894, 15.754], [0.0, 1.791, 21.699], [0.0, 1.79, 23.65], [1.551, 0.895, 24.326], [1.552, 0.895, 21.026], [-0.0, 1.791, 26.953], [-0.0, 1.791, 28.904], [1.552, 0.896, 29.58], [1.551, 0.895, 26.278], [-1.559, 4.482, 16.458], [-1.554, 4.478, 18.405], [-0.0, 3.581, 19.07], [-0.0, 3.582, 15.819], [-1.55, 4.476, 21.699], [-1.551, 4.477, 23.65], [0.0, 3.581, 24.326], [0.0, 3.581, 21.022], [-1.551, 4.477, 26.953], [-1.551, 4.476, 28.904], [0.0, 3.581, 29.585], [0.0, 3.581, 26.277], [3.102, 1.79, 16.441], [3.102, 1.79, 18.394], [4.652, 0.896, 19.077], [4.653, 0.894, 15.753], [3.102, 1.79, 21.702], [3.102, 1.79, 23.652], [4.653, 0.895, 24.326], [4.652, 0.895, 21.026], [3.102, 1.791, 26.951], [3.102, 1.79, 28.901], [4.652, 0.896, 29.581], [4.653, 0.895, 26.277], [1.559, 4.482, 16.458], [1.554, 4.478, 18.405], [3.102, 3.579, 19.077], [3.102, 3.583, 15.757], [1.551, 4.476, 21.699], [1.551, 4.477, 23.65], [3.102, 3.582, 24.326], [3.102, 3.58, 21.026], [1.551, 4.477, 26.953], [1.551, 4.477, 28.904], [3.102, 3.58, 29.582], [3.102, 3.582, 26.277]]}, "run_times": ["r²SCAN+rVV10 relaxation of a strained layer in VASP, 2 runs (4 to 32 atoms): 96 to 926 s each on 16 vCPUs (AMD EPYC).", "r²SCAN and HSE06 levels of a strained layer in VASP, 2 runs (4 to 32 atoms): 417 to 957 s each on 16 vCPUs (AMD EPYC, Intel Xeon).", "r²SCAN levels of a strained layer, without and with spin–orbit coupling, in VASP, 2 runs (4 to 32 atoms): 74 to 460 s each on 16 vCPUs (AMD EPYC, Intel Xeon).", "r²SCAN relaxation of the superlattice in VASP, 3 runs (96 atoms): 2,379 to 4,961 s each on 60 vCPUs (AMD EPYC)."]}